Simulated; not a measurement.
{"material": "amorphous Be₂Pr₂O₅ on GaN", "family": "amorphous insulators on GaN and silicon carbide", "design": {"channel": "GaN", "host": "Pr", "guest": "Be", "share": 0.5, "nitrogen": 0}, "what": "one periodic stack of amorphous Be₂Pr₂O₅ and GaN(0001), with two interfaces", "formula": "Be26Ga120Pr26H18N120O74", "method": "Quenched from the melt with the learned potential PET-MAD, and partly relaxed in r²SCAN (our DFT code) with the channel's inner planes held. The barriers use this stack's line-up, HSE06 edges for the channel, and dielectric-dependent PBE0 edges for the vibrating glass. The channel is two mirrored halves, whose backs are capped with hydrogen and face each other across a gap.", "check_against_measurements": {"summary": "Barriers for holes were compared with 18 photoemission values from three groups, mostly of simple oxides on GaN. A change of insulator within one group's values was 0.63 eV off, against 1.03 eV for predicting no change, but among the metal oxides alone it was hardly better than predicting no change. Barriers for electrons failed the same check (1.6 eV off, no better than no change), and oxynitrides, the interface's own dipole and the other properties are unchecked.", "properties": {"barrier for holes": {"bar": "missed, with an error in a change of 0.63 eV, where 0.5 was allowed and predicting no change gives 1.03", "least_change_taken_as_resolved": "0.65 eV"}}, "failed": {"barrier for electrons": "an error in a change of 1.63 eV, against a bar of 0.50 and 1.60 for predicting no change"}}, "known_limit": "Against 12 measured cases on GaN and SiC, ten of this method's conduction edges were within about 0.8 eV, as often high as low. MgO's was about 3 eV too low, and that of an oxide of Al and Ti 1.5 eV too high. So a change in the barrier for electrons between insulators was no better than predicting none. Where our DFT code holds a lanthanide's 4f shell in the core, it uses pslibrary's PAW files with an added f projector. That projector was set by agreement with VASP, so a repeat in VASP isn't wholly independent.", "caveats": ["The learned potential treated Pr as La. DFT has Pr with its 4f shell in the core, so the edges leave out any 4f levels.", "By our own rule, a cell is partly crystallised if its cations' strongest Bragg peak is over half a perfect crystal's. Glassy ones have 0.15 to 0.4 of it, and some lie between.", "The hybrid's gaps of these glasses can miss those of real films by about 2 eV either way. Silica's is 9.9 eV against a measured 8.9 (Afanas'ev and Stesmans, 2000), and MgO's barriers on GaN are 2.3 eV for holes and 0.1 for electrons, against a measured 1.2 and 2.8 (Supardan and colleagues, 2019)."], "quench_ps": 13.8, "partly_crystallised": false, "strongest_bragg_peak_of_the_cations": 0.152, "barriers_ev": {"electrons": 1.378, "holes": 1.398}, "r2scan_gap_at_one_k_point_ev": 2.021, "largest_force_left_ev_angstrom": 0.112, "structure_from_learned_potential": {"lattice_angstrom": [[9.567, 5.524, 0.0], [-9.567, 5.524, 0.0], [0.0, 0.0, 46.519]], "sites_fractional": [["Ga", 0.9985, 0.4992, 0.6033], ["Ga", 0.1618, 0.8308, 0.6052], ["Ga", 0.0037, 0.0081, 0.6025], ["Ga", 0.1649, 0.3355, 0.6026], ["Ga", 0.3334, 0.6757, 0.6022], ["Ga", 0.3354, 0.1658, 0.5953], ["Ga", 0.5033, 0.4969, 0.6045], ["Ga", 0.6719, 0.8335, 0.6041], ["Ga", 0.5042, 0.0033, 0.6048], ["Ga", 0.6723, 0.3322, 0.6025], ["Ga", 0.8279, 0.658, 0.5987], ["Ga", 0.8302, 0.1613, 0.6048], ["N", 0.163, 0.6676, 0.5891], ["N", 0.3327, 0.9963, 0.59], ["N", 0.1712, 0.1718, 0.5884], ["N", 0.3351, 0.5036, 0.591], ["N", 0.5057, 0.8384, 0.59], ["N", 0.504, 0.3321, 0.589], ["N", 0.6616, 0.6638, 0.5887], ["N", 0.8362, 0.002, 0.5889], ["N", 0.6678, 0.1642, 0.5891], ["N", 0.8338, 0.4946, 0.5867], ["N", 0.998, 0.8358, 0.5901], ["N", 0.9961, 0.3297, 0.5899], ["Ga", 0.1655, 0.6664, 0.5474], ["Ga", 0.3335, 0.997, 0.5469], ["Ga", 0.1655, 0.1673, 0.546], ["Ga", 0.334, 0.5009, 0.5481], ["Ga", 0.5016, 0.8345, 0.5478], ["Ga", 0.5029, 0.3355, 0.5464], ["Ga", 0.6653, 0.6668, 0.547], ["Ga", 0.8331, 0.0005, 0.5474], ["Ga", 0.6672, 0.1661, 0.5475], ["Ga", 0.8338, 0.4987, 0.5461], ["Ga", 0.0005, 0.8341, 0.5476], ["Ga", 0.9983, 0.3325, 0.5478], ["N", 0.0, 0.5, 0.5335], ["N", 0.1667, 0.8333, 0.5335], ["N", 0.0, 0.0, 0.5335], ["N", 0.1667, 0.3333, 0.5335], ["N", 0.3333, 0.6667, 0.5335], ["N", 0.3333, 0.1667, 0.5335], ["N", 0.5, 0.5, 0.5335], ["N", 0.6667, 0.8333, 0.5335], ["N", 0.5, 0.0, 0.5335], ["N", 0.6667, 0.3333, 0.5335], ["N", 0.8333, 0.6667, 0.5335], ["N", 0.8333, 0.1667, 0.5335], ["Ga", 0.0, 0.5, 0.4915], ["Ga", 0.1667, 0.8333, 0.4915], ["Ga", 0.0, 0.0, 0.4915], ["Ga", 0.1667, 0.3333, 0.4915], ["Ga", 0.3333, 0.6667, 0.4915], ["Ga", 0.3333, 0.1667, 0.4915], ["Ga", 0.5, 0.5, 0.4915], ["Ga", 0.6667, 0.8333, 0.4915], ["Ga", 0.5, 0.0, 0.4915], ["Ga", 0.6667, 0.3333, 0.4915], ["Ga", 0.8333, 0.6667, 0.4915], ["Ga", 0.8333, 0.1667, 0.4915], ["N", 0.1667, 0.6667, 0.4777], ["N", 0.3333, 1.0, 0.4777], ["N", 0.1667, 0.1667, 0.4777], ["N", 0.3333, 0.5, 0.4777], ["N", 0.5, 0.8333, 0.4777], ["N", 0.5, 0.3333, 0.4777], ["N", 0.6667, 0.6667, 0.4777], ["N", 0.8333, 1.0, 0.4777], ["N", 0.6667, 0.1667, 0.4777], ["N", 0.8333, 0.5, 0.4777], ["N", 0.0, 0.8333, 0.4777], ["N", 1.0, 0.3333, 0.4777], ["Ga", 0.1667, 0.6667, 0.4356], ["Ga", 0.3333, 1.0, 0.4356], ["Ga", 0.1667, 0.1667, 0.4356], ["Ga", 0.3333, 0.5, 0.4356], ["Ga", 0.5, 0.8333, 0.4356], ["Ga", 0.5, 0.3333, 0.4356], ["Ga", 0.6667, 0.6667, 0.4356], ["Ga", 0.8333, 1.0, 0.4356], ["Ga", 0.6667, 0.1667, 0.4356], ["Ga", 0.8333, 0.5, 0.4356], ["Ga", 0.0, 0.8333, 0.4356], ["Ga", 1.0, 0.3333, 0.4356], ["N", 0.0, 0.5, 0.4219], ["N", 0.1667, 0.8333, 0.4219], ["N", 0.0, 0.0, 0.4219], ["N", 0.1667, 0.3333, 0.4219], ["N", 0.3333, 0.6667, 0.4219], ["N", 0.3333, 0.1667, 0.4219], ["N", 0.5, 0.5, 0.4219], ["N", 0.6667, 0.8333, 0.4219], ["N", 0.5, 0.0, 0.4219], ["N", 0.6667, 0.3333, 0.4219], ["N", 0.8333, 0.6667, 0.4219], ["N", 0.8333, 0.1667, 0.4219], ["Ga", 0.0, 0.5, 0.3798], ["Ga", 0.1667, 0.8333, 0.3798], ["Ga", 0.0, 0.0, 0.3798], ["Ga", 0.1667, 0.3333, 0.3798], ["Ga", 0.3333, 0.6667, 0.3798], ["Ga", 0.3333, 0.1667, 0.3798], ["Ga", 0.5, 0.5, 0.3798], ["Ga", 0.6667, 0.8333, 0.3798], ["Ga", 0.5, 0.0, 0.3798], ["Ga", 0.6667, 0.3333, 0.3798], ["Ga", 0.8333, 0.6667, 0.3798], ["Ga", 0.8333, 0.1667, 0.3798], ["N", 0.1667, 0.6667, 0.3661], ["N", 0.3333, 1.0, 0.3661], ["N", 0.1667, 0.1667, 0.3661], ["N", 0.3333, 0.5, 0.3661], ["N", 0.5, 0.8333, 0.3661], ["N", 0.5, 0.3333, 0.3661], ["N", 0.6667, 0.6667, 0.3661], ["N", 0.8333, 1.0, 0.3661], ["N", 0.6667, 0.1667, 0.3661], ["N", 0.8333, 0.5, 0.3661], ["N", 0.0, 0.8333, 0.3661], ["N", 1.0, 0.3333, 0.3661], ["H", 0.3333, 1.0, 0.3441], ["H", 0.1667, 0.1667, 0.3441], ["H", 0.3333, 0.5, 0.3441], ["H", 0.5, 0.8333, 0.3441], ["H", 0.6667, 0.6667, 0.3441], ["H", 0.6667, 0.1667, 0.3441], ["H", 0.8333, 0.5, 0.3441], ["H", 0.0, 0.8333, 0.3441], ["H", 1.0, 0.3333, 0.3441], ["Ga", 0.9992, 0.5005, 0.0008], ["Ga", 0.1686, 0.829, 0.0021], ["Ga", 0.9965, 0.9946, 0.0018], ["Ga", 0.1675, 0.3295, 0.0026], ["Ga", 0.3306, 0.6631, 0.0016], ["Ga", 0.3272, 0.152, 0.9994], ["Ga", 0.4979, 0.4928, 0.0013], ["Ga", 0.6535, 0.8188, 0.9984], ["Ga", 0.501, 0.9935, 0.0001], ["Ga", 0.6628, 0.3225, 0.9979], ["Ga", 0.8341, 0.6682, 0.9986], ["Ga", 0.8359, 0.1631, 0.9975], ["N", 0.1652, 0.6621, 0.0154], ["N", 0.3362, 0.9954, 0.0146], ["N", 0.1664, 0.1607, 0.0147], ["N", 0.3323, 0.4972, 0.0148], ["N", 0.4963, 0.8271, 0.0151], ["N", 0.4956, 0.3225, 0.0124], ["N", 0.6656, 0.6609, 0.0136], ["N", 0.8239, 0.9905, 0.0124], ["N", 0.6696, 0.1621, 0.0128], ["N", 0.8278, 0.4959, 0.0121], ["N", 0.0006, 0.8299, 0.014], ["N", 0.9982, 0.3311, 0.0135], ["Ga", 0.1668, 0.666, 0.0566], ["Ga", 0.3344, 0.0, 0.0561], ["Ga", 0.1673, 0.1658, 0.0563], ["Ga", 0.3335, 0.5002, 0.0564], ["Ga", 0.5001, 0.8329, 0.0562], ["Ga", 0.4997, 0.3314, 0.0551], ["Ga", 0.6671, 0.6668, 0.0555], ["Ga", 0.831, 0.9988, 0.055], ["Ga", 0.6676, 0.1664, 0.055], ["Ga", 0.832, 0.4995, 0.0549], ["Ga", 0.9998, 0.8325, 0.056], ["Ga", 0.999, 0.3327, 0.0556], ["N", 0.0, 0.5, 0.0696], ["N", 0.1667, 0.8333, 0.0696], ["N", 0.0, 0.0, 0.0696], ["N", 0.1667, 0.3333, 0.0696], ["N", 0.3333, 0.6667, 0.0696], ["N", 0.3333, 0.1667, 0.0696], ["N", 0.5, 0.5, 0.0696], ["N", 0.6667, 0.8333, 0.0696], ["N", 0.5, 0.0, 0.0696], ["N", 0.6667, 0.3333, 0.0696], ["N", 0.8333, 0.6667, 0.0696], ["N", 0.8333, 0.1667, 0.0696], ["Ga", 0.0, 0.5, 0.1117], ["Ga", 0.1667, 0.8333, 0.1117], ["Ga", 0.0, 0.0, 0.1117], ["Ga", 0.1667, 0.3333, 0.1117], ["Ga", 0.3333, 0.6667, 0.1117], ["Ga", 0.3333, 0.1667, 0.1117], ["Ga", 0.5, 0.5, 0.1117], ["Ga", 0.6667, 0.8333, 0.1117], ["Ga", 0.5, 0.0, 0.1117], ["Ga", 0.6667, 0.3333, 0.1117], ["Ga", 0.8333, 0.6667, 0.1117], ["Ga", 0.8333, 0.1667, 0.1117], ["N", 0.1667, 0.6667, 0.1254], ["N", 0.3333, 1.0, 0.1254], ["N", 0.1667, 0.1667, 0.1254], ["N", 0.3333, 0.5, 0.1254], ["N", 0.5, 0.8333, 0.1254], ["N", 0.5, 0.3333, 0.1254], ["N", 0.6667, 0.6667, 0.1254], ["N", 0.8333, 1.0, 0.1254], ["N", 0.6667, 0.1667, 0.1254], ["N", 0.8333, 0.5, 0.1254], ["N", 0.0, 0.8333, 0.1254], ["N", 1.0, 0.3333, 0.1254], ["Ga", 0.1667, 0.6667, 0.1675], ["Ga", 0.3333, 1.0, 0.1675], ["Ga", 0.1667, 0.1667, 0.1675], ["Ga", 0.3333, 0.5, 0.1675], ["Ga", 0.5, 0.8333, 0.1675], ["Ga", 0.5, 0.3333, 0.1675], ["Ga", 0.6667, 0.6667, 0.1675], ["Ga", 0.8333, 1.0, 0.1675], ["Ga", 0.6667, 0.1667, 0.1675], ["Ga", 0.8333, 0.5, 0.1675], ["Ga", 0.0, 0.8333, 0.1675], ["Ga", 1.0, 0.3333, 0.1675], ["N", 0.0, 0.5, 0.1812], ["N", 0.1667, 0.8333, 0.1812], ["N", 0.0, 0.0, 0.1812], ["N", 0.1667, 0.3333, 0.1812], ["N", 0.3333, 0.6667, 0.1812], ["N", 0.3333, 0.1667, 0.1812], ["N", 0.5, 0.5, 0.1812], ["N", 0.6667, 0.8333, 0.1812], ["N", 0.5, 0.0, 0.1812], ["N", 0.6667, 0.3333, 0.1812], ["N", 0.8333, 0.6667, 0.1812], ["N", 0.8333, 0.1667, 0.1812], ["Ga", 0.0, 0.5, 0.2233], ["Ga", 0.1667, 0.8333, 0.2233], ["Ga", 0.0, 0.0, 0.2233], ["Ga", 0.1667, 0.3333, 0.2233], ["Ga", 0.3333, 0.6667, 0.2233], ["Ga", 0.3333, 0.1667, 0.2233], ["Ga", 0.5, 0.5, 0.2233], ["Ga", 0.6667, 0.8333, 0.2233], ["Ga", 0.5, 0.0, 0.2233], ["Ga", 0.6667, 0.3333, 0.2233], ["Ga", 0.8333, 0.6667, 0.2233], ["Ga", 0.8333, 0.1667, 0.2233], ["N", 0.1667, 0.6667, 0.2371], ["N", 0.3333, 1.0, 0.2371], ["N", 0.1667, 0.1667, 0.2371], ["N", 0.3333, 0.5, 0.2371], ["N", 0.5, 0.8333, 0.2371], ["N", 0.5, 0.3333, 0.2371], ["N", 0.6667, 0.6667, 0.2371], ["N", 0.8333, 1.0, 0.2371], ["N", 0.6667, 0.1667, 0.2371], ["N", 0.8333, 0.5, 0.2371], ["N", 0.0, 0.8333, 0.2371], ["N", 1.0, 0.3333, 0.2371], ["H", 0.3333, 1.0, 0.259], ["H", 0.1667, 0.1667, 0.259], ["H", 0.3333, 0.5, 0.259], ["H", 0.5, 0.8333, 0.259], ["H", 0.6667, 0.6667, 0.259], ["H", 0.6667, 0.1667, 0.259], ["H", 0.8333, 0.5, 0.259], ["H", 0.0, 0.8333, 0.259], ["H", 1.0, 0.3333, 0.259], ["Pr", 0.9269, 0.8145, 0.6621], ["O", 0.564, 0.4432, 0.9023], ["Be", 0.4938, 0.8318, 0.9485], ["O", 0.9213, 0.7276, 0.7718], ["Be", 0.8363, 0.499, 0.6507], ["O", 0.2555, 0.1994, 0.8601], ["O", 0.1825, 0.4708, 0.7067], ["Be", 0.1633, 0.6571, 0.8166], ["O", 0.3031, 0.1082, 0.959], ["O", 0.4843, 0.1066, 0.7733], ["O", 0.8189, 0.9496, 0.6911], ["O", 0.969, 0.9281, 0.8663], ["Pr", 0.3282, 0.2961, 0.9326], ["Be", 0.4494, 0.6118, 0.951], ["Pr", 0.7311, 0.7107, 0.8566], ["Pr", 0.501, 0.2834, 0.8607], ["Be", 0.4409, 0.4857, 0.7324], ["O", 0.9394, 0.6759, 0.8959], ["Be", 0.689, 0.8472, 0.801], ["O", 0.1551, 0.9122, 0.9141], ["O", 0.2673, 0.6254, 0.8003], ["O", 0.166, 0.6696, 0.9165], ["Pr", 0.0265, 0.1668, 0.8716], ["O", 0.8114, 0.6146, 0.6365], ["O", 0.8415, 0.6943, 0.9589], ["Pr", 0.9643, 0.1406, 0.794], ["O", 0.3305, 0.7058, 0.641], ["Pr", 0.6656, 0.1169, 0.9248], ["O", 0.027, 0.5435, 0.9618], ["O", 0.0287, 0.0442, 0.6418], ["O", 0.4034, 0.5508, 0.917], ["Pr", 0.3473, 0.5278, 0.6653], ["Be", 0.495, 0.1679, 0.8033], ["Pr", 0.9287, 0.6167, 0.7274], ["Pr", 0.3368, 0.6748, 0.884], ["O", 0.7152, 0.8456, 0.6422], ["O", 0.0988, 0.0294, 0.8164], ["O", 0.8576, 0.9322, 0.7588], ["Be", 0.4045, 0.1583, 0.7533], ["O", 0.8782, 0.1782, 0.9574], ["Be", 0.0165, 0.156, 0.9522], ["O", 0.0365, 0.8417, 0.7054], ["O", 0.9396, 0.7587, 0.827], ["Be", 0.6638, 0.1654, 0.6561], ["O", 0.9007, 0.2296, 0.8395], ["O", 0.5617, 0.947, 0.7367], ["O", 0.396, 0.5973, 0.7462], ["O", 0.584, 0.4997, 0.833], ["O", 0.5118, 0.8514, 0.9142], ["O", 0.1931, 0.8258, 0.9628], ["Pr", 0.4305, 0.5445, 0.7985], ["Pr", 0.0409, 0.0317, 0.7252], ["O", 0.3522, 0.1251, 0.8176], ["Be", 0.0939, 0.1849, 0.658], ["O", 0.6292, 0.26, 0.8205], ["O", 0.8808, 0.2569, 0.7741], ["O", 0.5173, 0.9737, 0.9614], ["Be", 0.827, 0.7919, 0.7733], ["Be", 0.2195, 0.0161, 0.7952], ["O", 0.2486, 0.1031, 0.7638], ["O", 0.9253, 0.4056, 0.7258], ["O", 0.175, 0.6943, 0.8498], ["O", 0.819, 0.9265, 0.8218], ["Be", 0.0223, 0.7431, 0.7988], ["Be", 0.0842, 0.7462, 0.9108], ["Pr", 0.6938, 0.1986, 0.7403], ["O", 0.2056, 0.6852, 0.7367], ["Pr", 0.9486, 0.3405, 0.6801], ["Be", 0.2703, 0.2655, 0.7688], ["O", 0.4362, 0.3894, 0.7629], ["Be", 0.6321, 0.851, 0.8953], ["O", 0.2357, 0.2937, 0.8026], ["Be", 0.2259, 0.957, 0.9454], ["Be", 0.9541, 0.9127, 0.8298], ["O", 0.8233, 0.5239, 0.6842], ["Be", 0.5498, 0.5733, 0.9093], ["Pr", 0.778, 0.4997, 0.9315], ["O", 0.564, 0.7896, 0.8616], ["O", 0.1474, 0.3262, 0.6421], ["Pr", 0.6609, 0.0392, 0.8454], ["O", 0.6778, 0.7104, 0.7877], ["O", 0.4906, 0.459, 0.6432], ["O", 0.361, 0.3912, 0.705], ["O", 0.1569, 0.8469, 0.6443], ["O", 0.0908, 0.2063, 0.6909], ["O", 0.0658, 0.1752, 0.9185], ["O", 0.1877, 0.8573, 0.7987], ["Be", 0.184, 0.6858, 0.9516], ["O", 0.1547, 0.2732, 0.7472], ["O", 0.6942, 0.3257, 0.6418], ["Pr", 0.6306, 0.8008, 0.7229], ["O", 0.797, 0.1283, 0.6455], ["Pr", 0.5744, 0.3744, 0.6832], ["O", 0.7147, 0.4285, 0.7563], ["O", 0.4132, 0.721, 0.6966], ["O", 0.5137, 0.0358, 0.6444], ["O", 0.5498, 0.1152, 0.8778], ["Pr", 0.0618, 0.4058, 0.9303], ["Pr", 0.3356, 0.8625, 0.6732], ["O", 0.6065, 0.545, 0.7234], ["O", 0.1589, 0.3054, 0.9631], ["Pr", 0.9643, 0.4616, 0.8604], ["O", 0.5853, 0.7662, 0.9606], ["O", 0.6621, 0.3021, 0.9581], ["O", 0.1286, 0.431, 0.8795], ["O", 0.6912, 0.2058, 0.689], ["O", 0.9739, 0.4912, 0.6424], ["O", 0.3246, 0.6656, 0.9604], ["Pr", 0.1621, 0.9046, 0.8569], ["Be", 0.7798, 0.9816, 0.66], ["Pr", 0.0974, 0.4576, 0.7596], ["Pr", 0.3831, 0.8475, 0.7711], ["Be", 0.2998, 0.6258, 0.7208], ["Be", 0.2418, 0.1827, 0.8253], ["O", 0.5781, 0.8881, 0.8011], ["O", 0.4977, 0.2466, 0.7278], ["Pr", 0.7575, 0.4971, 0.8004], ["Pr", 0.9083, 0.8755, 0.9238], ["Be", 0.5711, 0.4058, 0.7441], ["O", 0.0071, 0.5797, 0.8043], ["Be", 0.2015, 0.3348, 0.7123], ["O", 0.6749, 0.7241, 0.9043], ["O", 0.7653, 0.0077, 0.8908], ["O", 0.4687, 0.4846, 0.9623], ["O", 0.9963, 0.0126, 0.9627], ["O", 0.8555, 0.3589, 0.9042]]}, "structure_after_r2scan": {"lattice_angstrom": [[9.567, 5.524, 0.0], [-9.567, 5.524, 0.0], [0.0, 0.0, 46.519]], "sites_fractional": [["Ga", 0.9978, 0.5015, 0.6037], ["Ga", 0.1617, 0.8331, 0.6062], ["Ga", 0.0041, 0.0117, 0.6034], ["Ga", 0.1646, 0.3383, 0.6031], ["Ga", 0.3332, 0.6767, 0.6021], ["Ga", 0.3353, 0.1678, 0.5959], ["Ga", 0.5031, 0.4984, 0.6048], ["Ga", 0.6733, 0.8363, 0.6044], ["Ga", 0.5046, 0.0055, 0.6055], ["Ga", 0.6715, 0.3335, 0.6025], ["Ga", 0.828, 0.6612, 0.5991], ["Ga", 0.8307, 0.164, 0.6055], ["N", 0.1627, 0.67, 0.5894], ["N", 0.333, 0.9981, 0.5904], ["N", 0.1713, 0.1743, 0.5888], ["N", 0.3352, 0.505, 0.5909], ["N", 0.5061, 0.8405, 0.5904], ["N", 0.5037, 0.334, 0.5889], ["N", 0.6613, 0.6659, 0.5888], ["N", 0.8371, 0.0052, 0.5891], ["N", 0.6681, 0.1658, 0.5894], ["N", 0.8333, 0.497, 0.5869], ["N", 0.9989, 0.8393, 0.5905], ["N", 0.9958, 0.3322, 0.5901], ["Ga", 0.1652, 0.6667, 0.5477], ["Ga", 0.3335, 0.9971, 0.5474], ["Ga", 0.1654, 0.1676, 0.5464], ["Ga", 0.3339, 0.501, 0.5482], ["Ga", 0.5019, 0.835, 0.5481], ["Ga", 0.5028, 0.3357, 0.5466], ["Ga", 0.6651, 0.667, 0.5473], ["Ga", 0.8333, 0.0011, 0.5477], ["Ga", 0.6673, 0.1661, 0.5478], ["Ga", 0.8339, 0.499, 0.5463], ["Ga", 0.0007, 0.8347, 0.548], ["Ga", 0.998, 0.3327, 0.548], ["N", 0.0, 0.5, 0.5335], ["N", 0.1667, 0.8333, 0.5335], ["N", 0.0, 0.0, 0.5335], ["N", 0.1667, 0.3333, 0.5335], ["N", 0.3333, 0.6667, 0.5335], ["N", 0.3333, 0.1667, 0.5335], ["N", 0.5, 0.5, 0.5335], ["N", 0.6667, 0.8333, 0.5335], ["N", 0.5, 0.0, 0.5335], ["N", 0.6667, 0.3333, 0.5335], ["N", 0.8333, 0.6667, 0.5335], ["N", 0.8333, 0.1667, 0.5335], ["Ga", 0.0, 0.5, 0.4915], ["Ga", 0.1667, 0.8333, 0.4915], ["Ga", 0.0, 0.0, 0.4915], ["Ga", 0.1667, 0.3333, 0.4915], ["Ga", 0.3333, 0.6667, 0.4915], ["Ga", 0.3333, 0.1667, 0.4915], ["Ga", 0.5, 0.5, 0.4915], ["Ga", 0.6667, 0.8333, 0.4915], ["Ga", 0.5, 0.0, 0.4915], ["Ga", 0.6667, 0.3333, 0.4915], ["Ga", 0.8333, 0.6667, 0.4915], ["Ga", 0.8333, 0.1667, 0.4915], ["N", 0.1667, 0.6667, 0.4777], ["N", 0.3333, 1.0, 0.4777], ["N", 0.1667, 0.1667, 0.4777], ["N", 0.3333, 0.5, 0.4777], ["N", 0.5, 0.8333, 0.4777], ["N", 0.5, 0.3333, 0.4777], ["N", 0.6667, 0.6667, 0.4777], ["N", 0.8333, 1.0, 0.4777], ["N", 0.6667, 0.1667, 0.4777], ["N", 0.8333, 0.5, 0.4777], ["N", 0.0, 0.8333, 0.4777], ["N", 1.0, 0.3333, 0.4777], ["Ga", 0.1667, 0.6667, 0.4356], ["Ga", 0.3333, 1.0, 0.4356], ["Ga", 0.1667, 0.1667, 0.4356], ["Ga", 0.3333, 0.5, 0.4356], ["Ga", 0.5, 0.8333, 0.4356], ["Ga", 0.5, 0.3333, 0.4356], ["Ga", 0.6667, 0.6667, 0.4356], ["Ga", 0.8333, 1.0, 0.4356], ["Ga", 0.6667, 0.1667, 0.4356], ["Ga", 0.8333, 0.5, 0.4356], ["Ga", 0.0, 0.8333, 0.4356], ["Ga", 1.0, 0.3333, 0.4356], ["N", 0.0, 0.5, 0.4219], ["N", 0.1667, 0.8333, 0.4219], ["N", 0.0, 0.0, 0.4219], ["N", 0.1667, 0.3333, 0.4219], ["N", 0.3333, 0.6667, 0.4219], ["N", 0.3333, 0.1667, 0.4219], ["N", 0.5, 0.5, 0.4219], ["N", 0.6667, 0.8333, 0.4219], ["N", 0.5, 0.0, 0.4219], ["N", 0.6667, 0.3333, 0.4219], ["N", 0.8333, 0.6667, 0.4219], ["N", 0.8333, 0.1667, 0.4219], ["Ga", 0.0, 0.5, 0.3798], ["Ga", 0.1667, 0.8333, 0.3798], ["Ga", 0.0, 0.0, 0.3798], ["Ga", 0.1667, 0.3333, 0.3798], ["Ga", 0.3333, 0.6667, 0.3798], ["Ga", 0.3333, 0.1667, 0.3798], ["Ga", 0.5, 0.5, 0.3798], ["Ga", 0.6667, 0.8333, 0.3798], ["Ga", 0.5, 0.0, 0.3798], ["Ga", 0.6667, 0.3333, 0.3798], ["Ga", 0.8333, 0.6667, 0.3798], ["Ga", 0.8333, 0.1667, 0.3798], ["N", 0.1667, 0.6667, 0.3661], ["N", 0.3333, 1.0, 0.3661], ["N", 0.1667, 0.1667, 0.3661], ["N", 0.3333, 0.5, 0.3661], ["N", 0.5, 0.8333, 0.3661], ["N", 0.5, 0.3333, 0.3661], ["N", 0.6667, 0.6667, 0.3661], ["N", 0.8333, 1.0, 0.3661], ["N", 0.6667, 0.1667, 0.3661], ["N", 0.8333, 0.5, 0.3661], ["N", 0.0, 0.8333, 0.3661], ["N", 1.0, 0.3333, 0.3661], ["H", 0.3333, 1.0, 0.3441], ["H", 0.1667, 0.1667, 0.3441], ["H", 0.3333, 0.5, 0.3441], ["H", 0.5, 0.8333, 0.3441], ["H", 0.6667, 0.6667, 0.3441], ["H", 0.6667, 0.1667, 0.3441], ["H", 0.8333, 0.5, 0.3441], ["H", 0.0, 0.8333, 0.3441], ["H", 1.0, 0.3333, 0.3441], ["Ga", 0.9993, 0.5042, 0.0005], ["Ga", 0.1711, 0.8328, 0.0018], ["Ga", 0.9971, 0.9971, 0.0012], ["Ga", 0.1702, 0.332, 0.0027], ["Ga", 0.3286, 0.6616, 0.0014], ["Ga", 0.329, 0.1554, 0.9989], ["Ga", 0.4987, 0.4952, 0.0012], ["Ga", 0.6535, 0.8211, 0.9988], ["Ga", 0.5045, 0.9973, 0.0001], ["Ga", 0.665, 0.3269, 0.9976], ["Ga", 0.8365, 0.6729, 0.9977], ["Ga", 0.839, 0.1675, 0.9973], ["N", 0.1656, 0.6652, 0.0153], ["N", 0.3389, 0.999, 0.0142], ["N", 0.1674, 0.1621, 0.0146], ["N", 0.3343, 0.4989, 0.0153], ["N", 0.4947, 0.828, 0.0148], ["N", 0.497, 0.3252, 0.0123], ["N", 0.6673, 0.6636, 0.0133], ["N", 0.8248, 0.9935, 0.0123], ["N", 0.6725, 0.1665, 0.0128], ["N", 0.8288, 0.5001, 0.0121], ["N", 0.0029, 0.8333, 0.0137], ["N", 0.0011, 0.3353, 0.0134], ["Ga", 0.1667, 0.6664, 0.0565], ["Ga", 0.3347, 0.0005, 0.0559], ["Ga", 0.1674, 0.1658, 0.0561], ["Ga", 0.3337, 0.5004, 0.0565], ["Ga", 0.4995, 0.8329, 0.056], ["Ga", 0.4997, 0.3316, 0.055], ["Ga", 0.6674, 0.6669, 0.0553], ["Ga", 0.8311, 0.9993, 0.0549], ["Ga", 0.6681, 0.1671, 0.0549], ["Ga", 0.832, 0.5002, 0.0547], ["Ga", 0.9999, 0.8329, 0.0557], ["Ga", 0.9994, 0.3335, 0.0555], ["N", 0.0, 0.5, 0.0696], ["N", 0.1667, 0.8333, 0.0696], ["N", 0.0, 0.0, 0.0696], ["N", 0.1667, 0.3333, 0.0696], ["N", 0.3333, 0.6667, 0.0696], ["N", 0.3333, 0.1667, 0.0696], ["N", 0.5, 0.5, 0.0696], ["N", 0.6667, 0.8333, 0.0696], ["N", 0.5, 0.0, 0.0696], ["N", 0.6667, 0.3333, 0.0696], ["N", 0.8333, 0.6667, 0.0696], ["N", 0.8333, 0.1667, 0.0696], ["Ga", 0.0, 0.5, 0.1117], ["Ga", 0.1667, 0.8333, 0.1117], ["Ga", 0.0, 0.0, 0.1117], ["Ga", 0.1667, 0.3333, 0.1117], ["Ga", 0.3333, 0.6667, 0.1117], ["Ga", 0.3333, 0.1667, 0.1117], ["Ga", 0.5, 0.5, 0.1117], ["Ga", 0.6667, 0.8333, 0.1117], ["Ga", 0.5, 0.0, 0.1117], ["Ga", 0.6667, 0.3333, 0.1117], ["Ga", 0.8333, 0.6667, 0.1117], ["Ga", 0.8333, 0.1667, 0.1117], ["N", 0.1667, 0.6667, 0.1254], ["N", 0.3333, 1.0, 0.1254], ["N", 0.1667, 0.1667, 0.1254], ["N", 0.3333, 0.5, 0.1254], ["N", 0.5, 0.8333, 0.1254], ["N", 0.5, 0.3333, 0.1254], ["N", 0.6667, 0.6667, 0.1254], ["N", 0.8333, 1.0, 0.1254], ["N", 0.6667, 0.1667, 0.1254], ["N", 0.8333, 0.5, 0.1254], ["N", 0.0, 0.8333, 0.1254], ["N", 1.0, 0.3333, 0.1254], ["Ga", 0.1667, 0.6667, 0.1675], ["Ga", 0.3333, 1.0, 0.1675], ["Ga", 0.1667, 0.1667, 0.1675], ["Ga", 0.3333, 0.5, 0.1675], ["Ga", 0.5, 0.8333, 0.1675], ["Ga", 0.5, 0.3333, 0.1675], ["Ga", 0.6667, 0.6667, 0.1675], ["Ga", 0.8333, 1.0, 0.1675], ["Ga", 0.6667, 0.1667, 0.1675], ["Ga", 0.8333, 0.5, 0.1675], ["Ga", 0.0, 0.8333, 0.1675], ["Ga", 1.0, 0.3333, 0.1675], ["N", 0.0, 0.5, 0.1812], ["N", 0.1667, 0.8333, 0.1812], ["N", 0.0, 0.0, 0.1812], ["N", 0.1667, 0.3333, 0.1812], ["N", 0.3333, 0.6667, 0.1812], ["N", 0.3333, 0.1667, 0.1812], ["N", 0.5, 0.5, 0.1812], ["N", 0.6667, 0.8333, 0.1812], ["N", 0.5, 0.0, 0.1812], ["N", 0.6667, 0.3333, 0.1812], ["N", 0.8333, 0.6667, 0.1812], ["N", 0.8333, 0.1667, 0.1812], ["Ga", 0.0, 0.5, 0.2233], ["Ga", 0.1667, 0.8333, 0.2233], ["Ga", 0.0, 0.0, 0.2233], ["Ga", 0.1667, 0.3333, 0.2233], ["Ga", 0.3333, 0.6667, 0.2233], ["Ga", 0.3333, 0.1667, 0.2233], ["Ga", 0.5, 0.5, 0.2233], ["Ga", 0.6667, 0.8333, 0.2233], ["Ga", 0.5, 0.0, 0.2233], ["Ga", 0.6667, 0.3333, 0.2233], ["Ga", 0.8333, 0.6667, 0.2233], ["Ga", 0.8333, 0.1667, 0.2233], ["N", 0.1667, 0.6667, 0.2371], ["N", 0.3333, 1.0, 0.2371], ["N", 0.1667, 0.1667, 0.2371], ["N", 0.3333, 0.5, 0.2371], ["N", 0.5, 0.8333, 0.2371], ["N", 0.5, 0.3333, 0.2371], ["N", 0.6667, 0.6667, 0.2371], ["N", 0.8333, 1.0, 0.2371], ["N", 0.6667, 0.1667, 0.2371], ["N", 0.8333, 0.5, 0.2371], ["N", 0.0, 0.8333, 0.2371], ["N", 1.0, 0.3333, 0.2371], ["H", 0.3333, 1.0, 0.259], ["H", 0.1667, 0.1667, 0.259], ["H", 0.3333, 0.5, 0.259], ["H", 0.5, 0.8333, 0.259], ["H", 0.6667, 0.6667, 0.259], ["H", 0.6667, 0.1667, 0.259], ["H", 0.8333, 0.5, 0.259], ["H", 0.0, 0.8333, 0.259], ["H", 1.0, 0.3333, 0.259], ["Pr", 0.9284, 0.8214, 0.6625], ["O", 0.5772, 0.4595, 0.9012], ["Be", 0.5286, 0.8606, 0.9472], ["O", 0.9007, 0.7256, 0.7749], ["Be", 0.8289, 0.5017, 0.6503], ["O", 0.2626, 0.2185, 0.8607], ["O", 0.1857, 0.4868, 0.7071], ["Be", 0.1787, 0.6681, 0.8177], ["O", 0.3094, 0.1156, 0.9582], ["O", 0.4773, 0.1173, 0.7731], ["O", 0.8186, 0.9518, 0.6919], ["O", 0.9719, 0.9452, 0.8674], ["Pr", 0.3347, 0.3047, 0.9318], ["Be", 0.4432, 0.6145, 0.9511], ["Pr", 0.7377, 0.7209, 0.8549], ["Pr", 0.5049, 0.2982, 0.8603], ["Be", 0.44, 0.4878, 0.7316], ["O", 0.9524, 0.6826, 0.8936], ["Be", 0.6852, 0.8808, 0.8026], ["O", 0.165, 0.9193, 0.9132], ["O", 0.282, 0.6404, 0.7999], ["O", 0.1729, 0.676, 0.9166], ["Pr", 0.0333, 0.1855, 0.8719], ["O", 0.8093, 0.6211, 0.6367], ["O", 0.8485, 0.7042, 0.9581], ["Pr", 0.9676, 0.1678, 0.7943], ["O", 0.3272, 0.7015, 0.6408], ["Pr", 0.6811, 0.1398, 0.9249], ["O", 0.0214, 0.551, 0.9615], ["O", 0.0282, 0.0516, 0.6429], ["O", 0.4156, 0.5648, 0.9167], ["Pr", 0.3444, 0.527, 0.6657], ["Be", 0.4865, 0.1644, 0.8042], ["Pr", 0.8725, 0.6111, 0.7287], ["Pr", 0.3534, 0.6928, 0.8852], ["O", 0.7212, 0.8523, 0.6423], ["O", 0.0985, 0.052, 0.8172], ["O", 0.873, 0.9581, 0.7609], ["Be", 0.3959, 0.1659, 0.7531], ["O", 0.8878, 0.1906, 0.9574], ["Be", 0.0232, 0.1633, 0.952], ["O", 0.0088, 0.8353, 0.708], ["O", 0.9507, 0.7838, 0.8283], ["Be", 0.6673, 0.1693, 0.6568], ["O", 0.9104, 0.2589, 0.8408], ["O", 0.5705, 0.9599, 0.7393], ["O", 0.406, 0.6036, 0.7454], ["O", 0.613, 0.5079, 0.8299], ["O", 0.5321, 0.872, 0.914], ["O", 0.2036, 0.8333, 0.9626], ["Pr", 0.4415, 0.552, 0.7958], ["Pr", 0.0369, 0.0407, 0.7253], ["O", 0.3479, 0.1357, 0.818], ["Be", 0.0842, 0.1933, 0.6589], ["O", 0.6188, 0.2396, 0.8227], ["O", 0.8764, 0.2971, 0.778], ["O", 0.5353, 0.9885, 0.9616], ["Be", 0.8246, 0.8108, 0.7764], ["Be", 0.2134, 0.0308, 0.7947], ["O", 0.24, 0.1147, 0.7633], ["O", 0.924, 0.4328, 0.7273], ["O", 0.1978, 0.7171, 0.8503], ["O", 0.8228, 0.9492, 0.8221], ["Be", 0.0177, 0.7542, 0.7995], ["Be", 0.0959, 0.7554, 0.9093], ["Pr", 0.6889, 0.2059, 0.7407], ["O", 0.2413, 0.7158, 0.7362], ["Pr", 0.9477, 0.3593, 0.6819], ["Be", 0.2615, 0.2751, 0.7685], ["O", 0.4268, 0.3889, 0.7613], ["Be", 0.6501, 0.8689, 0.8943], ["O", 0.2367, 0.3093, 0.8027], ["Be", 0.2368, 0.9641, 0.9446], ["Be", 0.9571, 0.9361, 0.8309], ["O", 0.8094, 0.5199, 0.6835], ["Be", 0.5639, 0.5903, 0.9093], ["Pr", 0.7886, 0.5113, 0.9309], ["O", 0.5765, 0.8039, 0.8617], ["O", 0.1458, 0.3339, 0.6426], ["Pr", 0.6734, 0.0674, 0.8477], ["O", 0.6658, 0.7497, 0.7855], ["O", 0.4861, 0.4575, 0.6434], ["O", 0.3546, 0.3927, 0.7051], ["O", 0.1575, 0.8518, 0.6454], ["O", 0.0796, 0.2191, 0.6918], ["O", 0.077, 0.1846, 0.9186], ["O", 0.1843, 0.8755, 0.7978], ["Be", 0.1846, 0.6887, 0.9518], ["O", 0.1441, 0.2876, 0.7485], ["O", 0.69, 0.3272, 0.6418], ["Pr", 0.6365, 0.8116, 0.7255], ["O", 0.8, 0.135, 0.6464], ["Pr", 0.5679, 0.3717, 0.6823], ["O", 0.6951, 0.4189, 0.7591], ["O", 0.4322, 0.728, 0.696], ["O", 0.5153, 0.0379, 0.6454], ["O", 0.5617, 0.144, 0.8814], ["Pr", 0.0796, 0.4198, 0.9322], ["Pr", 0.341, 0.8584, 0.6731], ["O", 0.6098, 0.5423, 0.7233], ["O", 0.1663, 0.3082, 0.9634], ["Pr", 0.9888, 0.4916, 0.8648], ["O", 0.5781, 0.7665, 0.9614], ["O", 0.6685, 0.314, 0.9578], ["O", 0.1495, 0.4476, 0.8817], ["O", 0.6943, 0.212, 0.6897], ["O", 0.9696, 0.4971, 0.6426], ["O", 0.3027, 0.638, 0.961], ["Pr", 0.1644, 0.9198, 0.8549], ["Be", 0.7823, 0.9868, 0.6608], ["Pr", 0.1073, 0.4894, 0.7583], ["Pr", 0.388, 0.8657, 0.773], ["Be", 0.3191, 0.6436, 0.7209], ["Be", 0.2431, 0.1994, 0.8257], ["O", 0.5867, 0.9373, 0.8045], ["O", 0.4907, 0.2459, 0.7268], ["Pr", 0.7806, 0.4536, 0.802], ["Pr", 0.925, 0.8899, 0.9215], ["Be", 0.5608, 0.4003, 0.7445], ["O", 0.0244, 0.5993, 0.8056], ["Be", 0.1953, 0.3458, 0.713], ["O", 0.6915, 0.7406, 0.9035], ["O", 0.7808, 0.0286, 0.8914], ["O", 0.4678, 0.4884, 0.9623], ["O", 0.9959, 0.0175, 0.9623], ["O", 0.8719, 0.3736, 0.9062]]}, "definitions": "The barrier for holes is the channel's valence edge less the insulator's, and that for electrons is the insulator's conduction edge less the channel's. By our own rule, the glass's valence edge passes over one filled level for every 20 anions, which in oxides usually puts it 0.2 to 0.7 eV under the highest, and with nitrogen can put it further. Its conduction edge passes over up to as many empty levels that are spread over fewer than ten atoms.", "run_times": ["r²SCAN and HSE06 on the channel's crystal in our DFT code (4 atoms): 11 s on 16 vCPUs (Intel Xeon).", "melt, quench and vibrations of the glass with PET-MAD, 6 runs (108 atoms): 1,600 to 2,698 s each on 4 vCPUs (AMD EPYC).", "r²SCAN relaxation of the glass in our DFT code, 6 runs (108 atoms): 219 to 462 s each on 16 vCPUs (Intel Xeon).", "levels of the glass in our DFT code, once with HSE06 and twice with dielectric-dependent PBE0, 6 runs (108 atoms): 269 to 442 s each on 16 vCPUs (Intel Xeon).", "melt and quench of the insulator on the channel with PET-MAD, 10 runs (294 atoms): 1,311 to 3,150 s each on 16 vCPUs (AMD EPYC).", "r²SCAN relaxation of the stack in our DFT code, 10 runs (384 atoms): 523 to 1,218 s each on 16 vCPUs (Intel Xeon)."]}